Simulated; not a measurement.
{"formula": "Tl3Sc3NpSe8", "space_group": "R-3m", "property": "band gap", "method": {"name": "HSE06, without phonons or spin–orbit coupling", "program": "dft", "known_error": "We have no test on such magnets, and in our tests on four magnetic dioxides of actinides HSE06 missed the measured gap by 0.3 eV on average."}, "notes": ["Whether the gap is direct is judged in the zone of the magnetic cell, which is twice as large as the crystal's primitive cell and folds its bands.", "Spin–orbit coupling, which is left out, may narrow this gap.", "In our tests on 202 insulators with thallium, it took 0.15 eV off the gap in the median, and up to 1.0.", "HSE06 with spin–orbit coupling isn't set up here for magnets.", "The remaining notes are on the crystal's structure and ground state.", "A partly filled 5f shell has several states in r²SCAN, and a calculation can end in one that is up to 0.1 eV per atom above the lowest, with another gap and another ranking of the magnetic orders.", "The ground state's moments on neptunium are the spins alone, without the orbital moments that spin–orbit coupling brings. The real moments on neptunium, and their order, may be quite different, or they may vanish.", "r²SCAN puts the filled 5f levels of neptunium too high and the empty ones too low, so the real gap may be much wider than r²SCAN's.", "r²SCAN+rVV10 can choose the wrong magnetic order, or give one to a crystal that really has none."], "caution": "The crystal's structure or ground state is in some doubt; see the notes after the results.", "values": {"band_gap_eV": 1.03, "gap_type": "indirect", "least_direct_gap_eV": 1.23, "band_gap_with_spin_orbit_eV": null}, "structure": {"cell": {"a": 7.906, "c": 23.029}, "sites": [["Tl", "9d", 0.5, 0, 0.5], ["Sc", "9e", 0.5, 0, 0], ["Np", "3a", 0, 0, 0], ["Se", "6c", 0, 0, 0.2684], ["Se", "18h", 0.1611, 0.8389, 0.5998]], "relaxed_in": "r²SCAN+rVV10", "starting_structure": "a calculated one from the Alexandria database"}, "ground_state": {"method": "r²SCAN+rVV10", "program": "dft", "energy_above_hull_meV_per_atom": 18, "band_gap_eV": 0.56, "magnetic_order": "antiferromagnetic", "kind_of_order_is_decided_in_this_method": false}, "notes_on_the_results": {"notes": ["The remaining notes are on the crystal's structure and ground state.", "The magnetic order is undecided, since the states that were compared may fill their orbitals differently."]}, "run_times": {"this_property": ["HSE06 single point with band energies, 2 runs (30 atoms, 12 k-points, bands at 6 k-points, spin-polarised): 25 to 58 min each on 32 vCPUs (Intel Xeon).", "PBEsol+U single point, 2 runs (30 atoms, 4 k-points, spin-polarised): 87 s to 2.0 min each on 4 vCPUs (Intel Xeon).", "PBEsol+U search for the lowest filling of the orbitals (30 atoms, 4 k-points, spin-polarised, light settings): 4.7 min on 4 vCPUs (Intel Xeon).", "Together these used 45 vCPU-hours."]}}